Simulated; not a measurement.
{"formula": "Fe2GeO5", "space_group": "Cmcm", "property": "magnetocrystalline anisotropy and orbital moments", "method": {"name": "r²SCAN with spin–orbit coupling, in the projected form, by second variation, without the spins' canting", "program": "dft", "known_error": "On insulators with first-row d³ or high-spin d⁵ ions in our tests, it missed the measured anisotropy by up to 0.35 meV per magnetic atom. On eight of those in the DFT code, second variation missed by up to 0.13 meV, which was half of that crystal's measured value, and gave the wrong sign for one with a tiny anisotropy. r²SCAN has no unique form for spins that can tilt. On 60 random magnets with small cells, in the DFT code but with older PAW data and coarser k-meshes, the spin–orbit part in its multicollinear form, which we trust less, differed from the projected form's by a median of 21%, and had the other sign for 6."}, "notes": ["The anisotropy is for 0 K, and includes the dipolar energy. We haven't tested the orbital moments against measurements.", "An element's sites are numbered as they come in the structure.", "The remaining notes are on the crystal's structure and ground state.", "In our tests on oxides, the gap in r²SCAN with a U missed measured ones by 0.5 eV on average, and was about as often too wide as too narrow.", "r²SCAN+U can choose the wrong magnetic order, or give one to a crystal that really has none."], "structure": {"cell": {"a": 3.73, "b": 9.836, "c": 9.661}, "sites": [["Fe", "8f", 0, 0.1373, 0.0688], ["Ge", "4c", 0, 0.8181, 0.25], ["O", "4c", 0, 0.265, 0.25], ["O", "8f", 0, 0.052, 0.6163], ["O", "8f", 0, 0.3065, 0.5921]], "relaxed_in": "r²SCAN+U (U = 2.5 eV on Fe)", "starting_structure": "a calculated one from the Open Quantum Materials Database"}, "values": {"anisotropy_constant_MJ_per_m3": 0.34, "anisotropy_energy_meV_per_magnetic_atom": 0.095, "easy_axis": "c", "hard_axis": "[1 0.11 0]", "direction_is_clear_of_the_known_error": false, "orbital_moments_μB": {"spins along c": {"Fe": 0.017, "O2": 0.001}, "spins along [3 −4 0]": {"Fe": 0.016, "O2": -0.002}}}, "ground_state": {"method": "r²SCAN+U", "program": "dft", "energy_above_hull_meV_per_atom": 49, "magnetic_order": "antiferromagnetic"}, "notes_on_the_results": {"notes": ["In the calculated order, spins are opposed in all of the Fe–Fe pairs at 3.01 Å and in half at 3.19 Å. The real crystal's pattern can be another.", "Spin–orbit coupling is added to the collinear state by second variation. In r²SCAN the spin moments within atomic spheres are Fe ±3.78, O3 ±0.05 μB. This calculation leaves out the U, so its moments and gap differ from the ground state's. Without spin–orbit coupling, and on a rough k-mesh, the gap is about 1.8 eV.", "The easiest direction comes out as c. Spins along [3 −4 0] cost 0.095 meV per magnetic atom more, and along [1 0.11 0], the hardest, 0.185. The barrier between the first two is K = 0.344 MJ/m³. In our tests on insulators semilocal functionals have missed by as much as this K, so which direction is easiest is in some doubt. The order has less symmetry than the crystal, and this is for the domain whose spins are reversed by the shortest step along [1 −1 0] and kept by that along [110].", "In meV per magnetic atom, the energy along [3 −4 0] less that along c is made of +0.111 from spin–orbit coupling in second variation and −0.016 from the dipolar fields between the atoms (without a sample's shape). Half the change in each element's spin–orbit energy is Fe +0.092, Ge +0.001, O +0.017. That splits what two elements cause together equally between them, and would add up to the first part if second order were exact.", "Orbital moments are means over a site's atoms, projected on orthogonalised (Löwdin) atomic orbitals, in second variation, and positive where parallel to the atom's spin.", "The dipolar part is summed over the spin density of the run without spin–orbit coupling. It leaves out each atom's field on itself, taking an atom to be all the points that lie nearest to it. With touching spheres as the atoms, it would be −0.010 meV per magnetic atom, in place of −0.016.", "In its projected form, r²SCAN sees the spin density only along the direction that is being tested, so a tilt of the spins away from that direction has no exchange field. Symmetry lets the spins cant when they lie along some of these directions. The projected form leaves out the energy of that canting, which can exceed the whole anisotropy, and reverse its sign. Second variation in the multicollinear form, which includes canting but can also give an ion a false anisotropy, above all one of spin ½, would make the whole energy along [3 −4 0] less that along c +0.196 meV per magnetic atom, in place of +0.095.", "The finest k-mesh has 360 points, with a smearing of 0.05 eV. The directions are compared by their free energies at that smearing. The PAW data and the cutoff, of 594 eV, are the defaults of the DFT code."]}, "run_times": {"this_property": ["r²SCAN single point (32 atoms, 45 k-points, spin-polarised): 29 s on 8 vCPUs (Intel Xeon).", "NumPy and SciPy, dipolar sum over the spin density: 19 s on 8 vCPUs (Intel Xeon).", "r²SCAN single point with force-theorem magnetic anisotropy, continued from the converged state, 2 runs (32 atoms, 45 k-points, 360-point k-mesh for the non-self-consistent bands, spin-polarised): 9.2 to 11 min each on 8 vCPUs (Intel Xeon).", "Together these used 2.8 vCPU-hours."]}}